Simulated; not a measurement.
{"formula": "Pd2Pt3Zn2", "space_group": "C2/m", "property": "optical response and colour of a metal", "method": {"name": "r²SCAN", "program": "dft", "known_error": "In our tests on 21 metals, its reflectance near 633 nm missed the measured one by 4 percentage points in the median, but by 19 to 28 in copper, TiN and AuAl₂, and in an earlier test by 38 in VN."}, "notes": ["The spectrum is that of independent particles, without local fields or spin–orbit coupling. The free electrons' damping isn't calculated, but taken as 0.1 eV. The transitions between bands are smeared by 0.1 eV, and their lifetimes, which would smooth peaks and dips, are left out.", "A reflectance is a flat surface's at normal incidence, and the colour is that of its mirror reflection in daylight. They and ε are means over polarisations. The film is free-standing and has that mean ε, and the sunlight is AM1.5G. The sphere is far smaller than the wavelength, and a value for a range is a mean over photon energy.", "The lowest plasmon is taken as the first energy at which ε₁ rises through zero with an ε₂ under 2, or under 5 if that zero is sharp. The strongest peak of energy loss can lie far higher. Over 8 eV ε₁ often grazes zero, so the plasmon can be many eV wide, and another zero could have counted. Its energy hasn't been tested against measurement."], "values": {"unscreened_plasma_energy_of_free_electrons_eV": 4.59, "least_unscreened_plasma_energy_over_polarisations_eV": 4.18, "polarisation_of_plasmon_and_onset": "in the direction in which the crystal conducts best", "lowest_plasmon_eV": 22.62, "interband_onset_eV": null, "reflectance_percent": {"450 nm": 58, "550 nm": 64, "633 nm": 68, "650 nm": 69}, "permittivity_at_633_nm": {"ε1": -13, "ε2": 20}, "interband_ε2": {"0.5 eV": 91, "0.75 eV": 78, "1 eV": 61, "1.25 eV": 43, "1.5 eV": 32, "2 eV": 19, "3 eV": 11, "5 eV": 5.5}, "plasmonic_quality_−ε1/ε2_at_633_nm": 0.65, "colour_CIELAB": {"L*": 84, "a*": 1, "b*": 5, "C*": 5}, "sunlight_absorbed_by_an_opaque_piece_percent": 31, "daylight_through_a_10_nm_film_percent": 24, "width_of_hyperbolic_range_eV": 0.0, "absorption_of_a_small_sphere_in_water_um2_per_um3": {"400 to 700 nm": 17, "700 to 1350 nm": 3.3}, "mean_interband_ε2_from_800_to_2500_nm": 59}, "structure": {"cell": {"a": 8.76, "b": 3.904, "c": 6.001, "beta": 96.46}, "sites": [["Pd", "4i", 0.4199, 0, 0.296], ["Pt", "2a", 0, 0, 0], ["Pt", "4i", 0.2888, 0, 0.8431], ["Zn", "4i", 0.1387, 0, 0.4218]], "relaxed_in": "r²SCAN", "starting_structure": "a calculated one from the Alexandria database"}, "ground_state": {"method": "r²SCAN", "program": "dft", "energy_above_hull_meV_per_atom": 49, "magnetic_order": "none"}, "notes_on_the_results": {"notes": ["The free electrons' plasma energy is 4.59 eV (5.3 along b, 4.2 at 6° from a and 4.2 nearly perpendicular to the ab plane). The plasmon is given for light polarised in the direction in which the crystal conducts best. That polarisation's ε₁ first rises through zero at 5.27 eV, but with an ε₂ of 5.2 that is too damped to count as a plasmon. The lowest zero that is sharp, or has little loss, is the plasmon at 22.62 eV.", "For light polarised in the direction in which the crystal conducts best, the ε₂ of the transitions between bands is already over 1 at 0.3 eV, the lowest energy that is looked at, so no onset is given. A clear window, in which it stays under 1 just above the plasmon, is looked for only where the plasmon lies under 5 eV.", "At 633 nm, depending on the polarisation, the reflectance runs from 63 to 71%, a contrast of 8 points.", "The absorption of a small sphere of it in water has no strong, clear peak between 0.5 and 5 eV, but rises to 78 μm² per μm³ by 5 eV. The sphere's plasmon needs ε₁ near −3.5 and a small ε₂.", "From 6.01 eV to 6.80 eV, ε₁ is negative for one polarisation and positive for another, and that is the widest of several such stretches. But to count as hyperbolic it has to be larger in size than ε₂ in both, and no such range is 0.05 eV wide. Within that stretch it comes nearest at 6.30 eV, where ε is −0.54 + 5.8i at 6° from c and 0.55 + 5.9i nearly perpendicular to the bc plane."]}, "run_times": {"this_property": ["r²SCAN single point with independent-particle optics (7 atoms, 576 k-points, 116 bands, k·p interpolation between the k-points): 3.4 min on 4 vCPUs (AMD EPYC)."]}}